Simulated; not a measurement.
{"formula": "Mg2Pt4ZnSi3", "space_group": "P-4m2", "property": "electric field gradients and quadrupole couplings", "method": {"name": "r²SCAN", "program": "dft", "known_error": "These runs use's own PAW data, which differ from the ground state's."}, "notes": ["The gradients are for atoms at rest. Vzz is the tensor's principal value of largest size. A coupling is the size of eQVzz/h, for the isotope's tabulated quadrupole moment Q (Stone, IAEA, INDC(NDS)-0833, 2021). A site's number counts its element's sites in the structure's order.", "Spin–orbit coupling is left out, which can move the gradients at and beside Pt. In our tests it moved some heavy elements' by next to nothing, and Bi's in Bi₂Se₃ by over half."], "caution": "Some of these results are doubtful; see the notes after them.", "values": {"sites": {"Mg": {"Vzz_1e21_V_per_m2": 2.04, "asymmetry": 0.14, "isotope": "25Mg", "quadrupole_coupling_size_MHz": 9.82, "highest_NQR_line_MHz": 2.94}, "Pt1": {"Vzz_1e21_V_per_m2": 8.51, "asymmetry": 0.0, "Vzz_axis": "along c"}, "Pt2": {"Vzz_1e21_V_per_m2": 12.8, "asymmetry": 0.0, "Vzz_axis": "along c"}, "Pt3": {"Vzz_1e21_V_per_m2": -15.1, "asymmetry": 0.82, "Vzz_axis": "along c (towards a neighbouring Si)"}, "Zn": {"Vzz_1e21_V_per_m2": -2.06, "asymmetry": 0.0, "isotope": "67Zn", "quadrupole_coupling_size_MHz": 6.09, "highest_NQR_line_MHz": 1.83}, "Si1": {"Vzz_1e21_V_per_m2": -0.59, "asymmetry": 0.0}, "Si2": {"Vzz_1e21_V_per_m2": -4.33, "asymmetry": 0.19}}}, "structure": {"cell": {"a": 3.898, "c": 10.795}, "sites": [["Mg", "2g", 0, 0.5, 0.2702], ["Pt", "1a", 0, 0, 0], ["Pt", "1b", 0.5, 0.5, 0], ["Pt", "2g", 0, 0.5, 0.6506], ["Zn", "1c", 0.5, 0.5, 0.5], ["Si", "1d", 0, 0, 0.5], ["Si", "2g", 0, 0.5, 0.8637]], "relaxed_in": "r²SCAN", "starting_structure": "a calculated one from the Alexandria database"}, "ground_state": {"method": "r²SCAN", "program": "dft", "energy_above_hull_meV_per_atom": 100, "magnetic_order": "none"}, "notes_on_the_results": {"notes": ["By Löwdin's projections in the DFT code, Pt1's d orbitals hold 8.99 electrons, and dxy + dx²−y² − (dxz + dyz)/2 − dz² is −0.09, with z along the axis of Vzz; Pt2's d orbitals hold 8.99 electrons, and dxy + dx²−y² − (dxz + dyz)/2 − dz² is −0.09, with z along the axis of Vzz; Pt3's d orbitals hold 9.18 electrons, and dxy + dx²−y² − (dxz + dyz)/2 − dz² is +0.16, with z along the axis of Vzz. These counts move charge from anions to cations, so they compare only between sites with like neighbours, and to about 0.03 electron. A positive imbalance makes Vzz more positive, but uneven p orbitals, which aren't counted, often outweigh it.", "The gradient at Pt1, Pt2 and Pt3 is what is left of large parts that cancel.", "At Mg, Zn, Si1 and Si2, a coarser mesh of k-points may change the gradient by up to a quarter, or by 0.04 × 10²¹ V/m² where it is small.", "We haven't compared a gradient at Pt1, Pt2 and Pt3 with measurement, so the known error doesn't cover it.", "Where the asymmetry is near 1, Vzz's sign and axis say little."]}, "run_times": {"this_property": ["r²SCAN single point with electric field gradients (10 atoms, 2,420 k-points): 1.7 min on 4 vCPUs (Intel Xeon).", "r²SCAN single point with electric field gradients on a coarser k-mesh as a check (10 atoms, 1,152 k-points): 37 s on 4 vCPUs (Intel Xeon).", "r²SCAN single point (10 atoms, 588 k-points): 50 s on 4 vCPUs (Intel Xeon).", "Together these used 13 vCPU-minutes."]}}